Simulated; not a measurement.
{"formula": "CeSc3Ru3", "space_group": "R3m", "property": "orbital make-up of the electronic states", "method": {"name": "r²SCAN, with Löwdin's projections of the states", "program": "our DFT code", "known_error": "In our tests on 61 crystals, our DFT code and VASP agreed within 0.05 eV on a centre and 1 point on a share nine times in ten, but another choice of orbitals often changes a share by 10 to 60% of itself, and typically moves a centre by 0.1 eV, or by 0.3 for an early metal's d and 0.7 for a metal's p."}, "notes": ["Our DFT code projects the states on free atoms' orbitals, made orthogonal by Löwdin's method, and our own script averages over energy, so counts and shares are approximate.", "A shell's centre is the mean energy of the middle 80% of its filled states, over all its element's atoms, and its marks are the means around their 10% and 90% points. Its count includes its share of the bonds, so a formally empty shell has one too.", "Energies are from the Fermi level, and states are counted down to −12 eV, or −17 for Ce 5d and Sc 3d. A shell may have gaps between its marks, so its centre is a mean and needn't be a level. Weight in a distant band can pull a mark far out, and the centre too.", "Densities of states are of both spins, and are converged to about 5%, except beside narrow peaks and in dips. Those at the Fermi level are averaged over about 0.1 eV, so beside a steep edge they take in its tail.", "The rest of the states lies in shells that aren't named, such as most elements' outer s, or in no orbital, as between the atoms. Most metals' empty p shells aren't projected on, so their neighbours' counts and shares take in part of that weight.", "The d shells of Ce and Sc are wide enough to take in part of the neighbours' states, so their weight in the filled states and at the Fermi level can be too high.", "These states are calculated without spin–orbit coupling, which would split Ce 4f.", "The remaining notes are on the crystal's structure and ground state.", "r²SCAN leaves the 4f electron of trivalent Ce at the Fermi level, which can make an insulator a metal. A partly filled 4f shell has several states in r²SCAN, and a calculation can end in one that is up to 0.1 eV per atom above the lowest."], "structure": {"cell": {"a": 9.025, "c": 5.651}, "sites": [["Ce", "3a", 0, 0, 0], ["Sc", "9b", 0.1374, 0.8626, 0.4637], ["Ru", "9b", 0.1599, 0.8401, 0.9467]], "relaxed_in": "r²SCAN", "starting_structure": "a calculated one from the Alexandria database"}, "values": {"filled_shells": {"Ce 5d": {"electrons_per_atom": 2.9, "centre_eV": -2.77, "lower_mark_eV": -3.9, "upper_mark_eV": -0.8}, "Ce 4f": {"electrons_per_atom": 1.1, "centre_eV": -1.65, "lower_mark_eV": -2.8, "upper_mark_eV": -0.3}, "Sc 3d": {"electrons_per_atom": 1.7, "centre_eV": -2.03, "lower_mark_eV": -3.5, "upper_mark_eV": -0.4}, "Ru 4d": {"electrons_per_atom": 7.4, "centre_eV": -2.37, "lower_mark_eV": -3.6, "upper_mark_eV": -1.2}}, "states_at_the_fermi_level_per_eV_per_atom": 0.46, "mean_states_per_eV_per_atom_in_ranges_from_the_fermi_level": {"−1.5 to 0 eV": 0.78, "−0.3 to 0 eV": 0.5, "0 to 0.3 eV": 0.35, "0 to 1.5 eV": 1.83}, "shares_at_the_fermi_level_percent": {"Sc 3d": 38, "Ru 4d": 18, "Ce 4f": 11, "Ce 5d": 9, "the rest": 23}, "states_at_the_fermi_level_per_eV_per_atom_of_its_element": {"Ce 5d": 0.3, "Ce 4f": 0.37, "Sc 3d": 0.41, "Ru 4d": 0.19}}, "ground_state": {"method": "r²SCAN", "program": "our DFT code", "energy_above_hull_meV_per_atom": 4, "magnetic_order": "none"}, "notes_on_the_results": {"notes": ["Within 1.5 eV of the Fermi level the density of states, per eV and atom and averaged over about 0.1 eV, is highest (3.12) at +0.80 eV. It stays above half of that from +0.63 to +1.48 eV. Within 1.5 eV of the Fermi level it is lowest (0.31) at +0.20 eV."]}, "run_times": {"this_property": ["Our DFT code, r²SCAN single point with density of states (7 atoms, 8×8×8 k-mesh, 14×14×14 k-mesh for the density of states): 30 s on 16 vCPUs (Intel Xeon)."]}}